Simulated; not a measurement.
{"formula": "MgCoO(PO4)", "space_group": "P-1", "property": "magnetic ground state among collinear orders", "method": {"name": "r²SCAN+U (U = 2.3 eV on Co)", "program": "dft", "known_error": "On oxides and halides with a U in our tests, it told rightly whether a magnet has a net moment or is an antiferromagnet in 158 of 184, missed measured ordered moments by 0.3 μB on average, and gave an order to 10 of 11 that really have none. Its competing phases and elements may have used any of our builds. Put on one zero, their energies agreed within 0.13 meV per atom in nine of ten, but about one magnetic run in fifty ended in another state."}, "notes": ["The moments are spins alone, and a site's is that within a sphere whose radius is about 0.4 of its atom's shortest bond.", "A label such as Co1 counts that element's sites, in the structure's order.", "In our tests on oxides, the gap in r²SCAN with a U missed measured ones by 0.5 eV on average, and was about as often too wide as too narrow."], "caution": "Some of these results are doubtful; see the notes after them.", "structure": {"cell": {"a": 5.253, "b": 5.473, "c": 6.73, "alpha": 106.04, "beta": 106.29, "gamma": 97.57}, "sites": [["Mg", "2i", 0.2485, 0.6224, 0.2336], ["Co", "1a", 0, 0, 0], ["Co", "1b", 0, 0, 0.5], ["P", "2i", 0.3301, 0.6104, 0.7439], ["O", "2i", 0.0891, 0.9346, 0.2536], ["O", "2i", 0.1396, 0.6445, 0.8865], ["O", "2i", 0.2363, 0.7229, 0.5579], ["O", "2i", 0.3327, 0.3185, 0.6534], ["O", "2i", 0.3704, 0.2726, 0.1142]], "relaxed_in": "r²SCAN+U (U = 2.3 eV on Co)", "starting_structure": "a calculated one from the Alexandria database"}, "values": {"magnetic_order": "ferrimagnetic", "kind_of_order_is_decided_in_this_method": false, "net_moment_μB_per_formula_unit": 0.0, "site_moments_μB": {"Co1": 2.84, "Co2": -2.87, "O2": 0.04, "O3": -0.04, "O4": -0.04}, "list_of_orders": [{"order": "the ground state's order (spins opposed in all of the Co1–Co2 pairs at 3.39 Å, none of the Co1–Co1 pairs at 5.25 Å and none at 5.48 Å)", "energy_meV_per_magnetic_atom": -198}, {"order": "spins opposed in all of the Co1–Co2 pairs at 3.39 Å, all of the Co1–Co1 pairs at 5.25 Å and all at 5.48 Å", "energy_meV_per_magnetic_atom": -198}, {"order": "spins opposed in all of the Co1–Co2 pairs at 3.39 Å, all of the Co1–Co1 pairs at 5.25 Å and none at 5.48 Å", "energy_meV_per_magnetic_atom": -194}, {"order": "parallel spins", "energy_meV_per_magnetic_atom": 0}]}, "ground_state": {"method": "r²SCAN+U", "program": "dft", "energy_above_hull_meV_per_atom": 61}, "notes_on_the_results": {"notes": ["By their coarse meshes of k-points, the list's energies can be several meV off.", "Its opposed Co moments are equal, as in an antiferromagnet, and it counts as ferrimagnetic only because no symmetry relates their sites. Spins are opposed in all of the Co1–Co2 pairs at 3.36 Å.", "This is the lowest state found from 15 collinear starts. The list's distances and energies, per Co, are from rougher runs with fewer k-points, on the structure relaxed from parallel spins. With the two compared states relaxed and with the full k-points, this state lies 210 meV per Co below parallel spins. The list leaves out further states, from −194 up.", "The electrons with a U may settle in several states, and this is the lowest that a search found in this cell."]}}